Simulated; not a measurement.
{"formula": "Y2OTe2", "space_group": "Ibam", "property": "Bader charges", "method": {"name": "r²SCAN+rVV10, with Bader's analysis of the density", "program": "our DFT code", "known_error": "In our tests on over 100 crystals, our DFT code's and VASP's mean charges of an element differed by 0.01 e in the median, and by about 0.3 e at most, in perchlorates, where our DFT code's match a calculation with all the electrons."}, "notes": ["A Bader charge is not an oxidation state: in a salt it's usually smaller, and in an alloy it also counts how the atoms share the space.", "Our own script averages the atoms' charges, and gives any maximum of the density on a bond between two like atoms of a non-metal or metalloid to those atoms.", "The values leave out spin–orbit coupling.", "The remaining notes are on the crystal's structure and ground state.", "With spin–orbit coupling a gap in r²SCAN+rVV10 is usually too narrow, so it needn't be nearer the real one than the gap without."], "caution": "The crystal's structure or ground state is in some doubt; see the notes after the results.", "structure": {"cell": {"a": 7.088, "b": 11.799, "c": 5.929}, "sites": [["Y", "8j", 0.1898, 0.0936, 0], ["O", "4a", 0, 0, 0.25], ["Te", "8j", 0.146, 0.354, 0]], "relaxed_in": "r²SCAN+rVV10", "starting_structure": "a calculated one from the Alexandria database"}, "values": {"mean_charges_e": {"Y": 2.0, "O": -1.46, "Te": -1.27}, "mean_basin_volumes_Å3": {"Y": 15.2, "O": 14.0, "Te": 39.8}}, "ground_state": {"method": "r²SCAN+rVV10", "program": "our DFT code", "energy_above_hull_meV_per_atom": 102, "magnetic_order": "none"}, "notes_on_the_results": {"notes": ["The remaining notes are on the crystal's structure and ground state.", "In r²SCAN+rVV10, a gap as narrow as this crystal's is often half the real one, or less."]}, "run_times": {"this_property": ["Our DFT code, r²SCAN+rVV10 single point with Bader charges (10 atoms, 160 k-points): 36 s on 4 vCPUs (Intel Xeon)."]}}